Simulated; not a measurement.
{"formula": "Sc11Mg9Rh4", "space_group": "Cmmm", "property": "relaxed structure and formation energy", "method": {"name": "r²SCAN", "program": "dft", "known_error": "On alloys and other crystals with few anions or none in our tests, it missed measured formation enthalpies by 0.05 eV per atom and volumes by 1.5% on average. Its competing phases and elements may have used any of our builds. Put on one zero, their energies agreed within 0.13 meV per atom in nine of ten, but about one magnetic run in fifty ended in another state."}, "notes": ["A learned potential took the relaxation's first steps, and DFT finished it. No distortion of lower symmetry was looked for, except any that an order of spins or orbitals brings, so the crystal may be unstable against one.", "The hull is built from a list of measured and predicted phases of these elements, in the same method. Most of those were relaxed by a learned potential and then loosely by DFT, which in a few left the potential's cell as it was.", "In our tests the cohesive energies of 22 transition metals missed by 0.4 eV per atom on average, and a compound carries its elements' errors in proportion.", "The states at the Fermi level are averaged over about 0.1 eV.", "A label such as Sc1 counts that element's sites, in the structure's order.", "The formation energy is relative to hcp Sc (ferromagnetic in r²SCAN, unlike the real metal; the moments lower that metal by about 40 meV per Sc atom), hcp Mg and fcc Rh.", "Our list of phases has no other structure of this formula, so none was compared."], "caution": "Some of these results are doubtful; see the notes after them.", "values": {"formation_energy_eV_per_atom": -0.377, "energy_above_hull_meV_per_atom": 8, "cohesive_energy_eV_per_atom": 3.77, "band_gap_eV": 0.0, "states_at_fermi_level_per_eV_per_atom": 0.79, "unenhanced_sommerfeld_coefficient_mJ_per_K2_per_mol_of_atoms": 1.86, "density_g_per_cm3": 3.68, "volume_Å3_per_atom": 21.14, "magnetic_order": "ferromagnetic", "kind_of_order_is_decided_in_this_method": false, "net_moment_μB_per_formula_unit": 0.88, "dimensions_of_bonding": 3, "is_polar": false, "nearest_neighbours_Å": {"Sc–Rh": 2.65, "Mg–Rh": 2.87, "Sc–Mg": 3.01}, "neighbours": {"Sc1": "8 Mg at 3.07 Å and 4 Sc (2 at 3.26 and 2 at 3.46 Å) [cuboctahedron]", "Sc2": "4 Rh at 2.78 Å, 6 Mg (2 at 3.20 and 4 at 3.24 Å) and 4 Sc (2 at 3.46 and 2 at 3.55 Å)", "Sc3": "8 Mg (4 at 3.13 and 4 at 3.17 Å) and 5 Sc (1 at 3.26, 2 at 3.46 and 2 at 3.55 Å)", "Sc4": "4 Rh at 2.74 Å, 6 Mg (2 at 3.28 and 4 at 3.30 Å) and 4 Sc (2 at 3.46 and 2 at 3.50 Å)", "Sc5": "2 Rh at 2.65 Å (81° apart), 6 Mg (2 at 3.01, 2 at 3.06 and 2 at 3.26 Å) and 6 Sc at 3.46 to 3.57 Å", "Mg1": "4 Rh at 2.87 Å, 8 Sc (4 at 3.20 and 4 at 3.28 Å) and 2 Mg at 3.46 Å", "Mg2": "8 Sc at 3.06 to 3.30 Å, 3 Mg (1 at 3.07 and 2 at 3.46 Å) and 1 Rh at 3.12 Å", "Mg3": "1 Rh at 3.00 Å, 8 Sc at 3.01 to 3.24 Å and 3 Mg (1 at 3.07 and 2 at 3.46 Å)", "Rh": "6 Sc (2 at 2.65, 2 at 2.74 and 2 at 2.78 Å) and 3 Mg (1 at 2.87, 1 at 3.00 and 1 at 3.12 Å)"}, "shortest_distances_of_other_pairs_Å": {"Rh–Rh": 3.46}, "lowest_mixture_of_other_formulas": [{"formula": "ScMg3", "space_group": "P6_3/mmc", "share_of_atoms": 0.5, "formation_energy_eV_per_atom": -0.033, "structure_is_from": "the Materials Project"}, {"formula": "Sc11Rh4", "space_group": "Fm-3m", "share_of_atoms": 0.357, "formation_energy_eV_per_atom": -0.601, "structure_is_by_analogy": true}, {"formula": "ScRh", "space_group": "Pm-3m", "share_of_atoms": 0.143, "formation_energy_eV_per_atom": -1.075, "structure_is_from": "the Materials Project"}], "energy_above_that_mixture_meV_per_atom": 8}, "structure": {"cell": {"a": 13.957, "b": 21.03, "c": 3.457}, "sites": [["Sc", "2a", 0, 0, 0], ["Sc", "4g", 0.3069, 0, 0], ["Sc", "4i", 0, 0.1549, 0], ["Sc", "4i", 0, 0.3672, 0], ["Sc", "8p", 0.2459, 0.3348, 0], ["Mg", "2c", 0.5, 0, 0.5], ["Mg", "8q", 0.11, 0.2554, 0.5], ["Mg", "8q", 0.1448, 0.0731, 0.5], ["Rh", "8q", 0.1434, 0.4019, 0.5]], "relaxed_in": "r²SCAN", "before_relaxation": {"source": "a calculated one from the Alexandria database", "space_group": "Cmmm", "cell": {"a": 13.913, "b": 21.097, "c": 3.467}, "sites": [["Sc", "2a", 0, 0, 0], ["Sc", "4g", 0.305, 0, 0], ["Sc", "4i", 0, 0.1552, 0], ["Sc", "4i", 0, 0.3676, 0], ["Sc", "8p", 0.2481, 0.334, 0], ["Mg", "2c", 0.5, 0, 0.5], ["Mg", "8q", 0.1101, 0.2562, 0.5], ["Mg", "8q", 0.1438, 0.0734, 0.5], ["Rh", "8q", 0.1443, 0.402, 0.5]]}}, "notes_on_the_results": {"notes": ["Another state ties with parallel spins, which are shown by convention.", "The relaxed crystal is itself among the listed phases, one from Alexandria.", "The magnetic order is undecided, since the lowest states are too close to rank with confidence. DFT often gives a metal weak moments that the real one lacks, so this one's may not be real."]}, "run_times": {"relaxation_and_ground_state": ["The learned potential PET-MAD, first guess at the structure, which DFT may not use (24 atoms): 11 s on 4 vCPUs (Intel Xeon).", "r²SCAN single point, 2 runs (24 atoms): 17 s (64 k-points, light settings) and 38 s (20 k-points, spin-polarised) on 4 vCPUs (AMD EPYC).", "r²SCAN single point, 17 runs (spin-polarised): from 16 s (24 atoms, 64 k-points, light settings) to 3.7 min (48 atoms, 48 k-points, light settings) on 16 vCPUs, summing to 18 min.", "r²SCAN relaxation, 3 runs (spin-polarised): from 78 s (24 atoms, 168 k-points, 4 steps) to 2.1 min (48 atoms, 84 k-points, 4 steps) on 16 vCPUs (AMD EPYC), summing to 5.1 min.", "r²SCAN single point with band energies (24 atoms, 168 k-points, bands at 104 k-points, spin-polarised): 1.7 min on 16 vCPUs (AMD EPYC).", "Together these used 6.7 vCPU-hours."]}}